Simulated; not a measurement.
{"formula": "LaAgAu", "space_group": "Immm", "property": "plasma frequency and Fermi velocity", "method": {"name": "r²SCAN", "program": "The DFT code and BoltzTraP2 26.3.1", "known_error": "In our tests on 28 metals, its plasma frequencies missed the measured ones by 13% in the median and were mostly too high, most of all in the magnets Fe and FeSn, at 1.7 and 2.6 times the measured."}, "notes": ["BoltzTraP2 interpolated the bands from 1619 irreducible k-points. The sums over the Fermi surface are at 300 K, without spin–orbit coupling. The plasma frequency is Drude's, unscreened. All electrons are taken to have one mean free path λ, which isn't calculated. Correlations that make electrons heavier are left out."], "caution": "The crystal's structure or ground state is in some doubt; see the notes after the results.", "values": {"plasma_frequency_eV": 4.51, "rms_fermi_velocity_1e5_m_per_s": 5.11, "resistivity_times_mean_free_path_1e-16_ohm_m2": 13.5, "lowest_plasma_frequency_eV": 3.67, "highest_plasma_frequency_eV": 5.04, "resistivity_times_mean_free_path_along_best_axis_1e-16_ohm_m2": 10.9, "resistivity_times_mean_free_path_along_worst_axis_1e-16_ohm_m2": 19.3}, "structure": {"cell": {"a": 4.772, "b": 7.472, "c": 8.231}, "sites": [["La", "4g", 0, 0.2475, 0], ["Ag", "4i", 0, 0, 0.3356], ["Au", "4j", 0.5, 0, 0.1701]], "relaxed_in": "r²SCAN", "starting_structure": "a calculated one from the Alexandria database"}, "ground_state": {"method": "r²SCAN", "program": "dft", "energy_above_hull_meV_per_atom": 25, "magnetic_order": "none"}, "notes_on_the_results": {"notes": ["The plasma frequency is 5.04 eV along a, 4.70 along c and 3.67 along b, with a root mean square of 4.51. On their own k-mesh, these sums have 0.73 states per eV and atom at the Fermi level.", "The resistivity times λ is 10.9 × 10⁻¹⁶ Ω m² along a, 12.6 along c and 19.3 along b, with a harmonic mean of 13.5.", "The remaining notes are on the crystal's structure and ground state.", "The crystal lies 25 meV per atom above another structure of this formula, one from our own calculations in space group P-62m."]}, "run_times": {"this_property": ["r²SCAN single point with band energies (6 atoms, 320 k-points, bands at 106 k-points): 15 s on 4 vCPUs (AMD EPYC).", "r²SCAN single point with band energies, 7 runs (6 atoms, 320 k-points): from 14 s (bands at 231 k-points) to 23 s (bands at 320 k-points) on 16 vCPUs (Intel Xeon), summing to 2.2 min.", "BoltzTraP2, band interpolation and Boltzmann transport, 4 runs (6 atoms, 4 bands): from 5 s (106 irreducible k-points) to 18 s (1,619 irreducible k-points) on 4 vCPUs (AMD EPYC), summing to 38 s.", "Together these used 38 vCPU-minutes."]}}